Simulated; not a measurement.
{"formula": "Rb2Cr2O7", "space_group": "P-1", "property": "orbital make-up of the electronic states", "method": {"name": "r²SCAN, with Löwdin's projections of the states", "program": "our DFT code", "known_error": "In our tests on 61 crystals, our DFT code and VASP agreed within 0.05 eV on a centre and 1 point on a share nine times in ten, but another choice of orbitals often changes a share by 10 to 60% of itself, and typically moves a centre by 0.1 eV, or by 0.3 for an early metal's d and 0.7 for a metal's p."}, "notes": ["Our DFT code projects the states on free atoms' orbitals, made orthogonal by Löwdin's method, and our own script averages over energy, so counts and shares are approximate.", "A shell's centre is the mean energy of the middle 80% of its filled states, over all its element's atoms, and its marks are the means around their 10% and 90% points. Its count includes its share of the bonds, so a formally empty shell has one too.", "What a shell has below the lowest energy that is counted, as in the 2s bands of N, O and F, is left out, so its count can be short.", "Energies are from the valence-band top, and states are counted down to −12 eV, or −17 for Rb 4p. A shell may have gaps between its marks, so its centre is a mean and needn't be a level. Weight in a distant band can pull a mark far out, and the centre too.", "The shares of the highest filled and the lowest empty state are means over any states that are degenerate with them. Those within 0.3 eV can differ, since a flatter band nearby can outweigh that state.", "The rest of the states lies in shells that aren't named, such as most elements' outer s, or in no orbital, as between the atoms. Most metals' empty p shells aren't projected on, so their neighbours' counts and shares take in part of that weight.", "These states are calculated without spin–orbit coupling, which would split Rb 4p.", "The remaining notes are on the crystal's structure and ground state.", "In a chromate or an alkali metal's vanadate, the gap in r²SCAN can be too wide, as four were by 15 to 23% in our tests."], "structure": {"cell": {"a": 7.418, "b": 7.632, "c": 7.818, "alpha": 107.96, "beta": 92.58, "gamma": 109.47}, "sites": [["Rb", "2i", 0.117, 0.0006, 0.2512], ["Rb", "2i", 0.3088, 0.5932, 0.7376], ["Cr", "2i", 0.201, 0.512, 0.2395], ["Cr", "2i", 0.4194, 0.1368, 0.7837], ["O", "2i", 0.0287, 0.3325, 0.0902], ["O", "2i", 0.1113, 0.6549, 0.3745], ["O", "2i", 0.2675, 0.1684, 0.6528], ["O", "2i", 0.3123, 0.4256, 0.3547], ["O", "2i", 0.3242, 0.0952, 0.9548], ["O", "2i", 0.3687, 0.6451, 0.1279], ["O", "2i", 0.4806, 0.9564, 0.6746]], "relaxed_in": "r²SCAN", "starting_structure": "a measured one from the Crystallography Open Database"}, "values": {"filled_shells": {"Rb 4p": {"electrons_per_atom": 6.0, "centre_eV": -7.99, "lower_mark_eV": -8.1, "upper_mark_eV": -7.8}, "Cr 3d": {"electrons_per_atom": 3.9, "centre_eV": -3.43, "lower_mark_eV": -4.2, "upper_mark_eV": -2.7}, "O 2p": {"electrons_per_atom": 4.7, "centre_eV": -1.95, "lower_mark_eV": -3.9, "upper_mark_eV": -0.3}}, "shares_within_0.3_eV_of_the_valence_band_top_percent": {"O 2p": 99, "the rest": 1}, "shares_within_0.3_eV_of_the_conduction_band_bottom_percent": {"Cr 3d": 55, "O 2p": 39, "the rest": 6}, "shares_of_the_highest_filled_state_percent": {"O 2p": 99, "the rest": 1}, "shares_of_the_lowest_empty_state_percent": {"Cr 3d": 55, "O 2p": 38, "the rest": 7}}, "ground_state": {"method": "r²SCAN", "program": "our DFT code", "energy_above_hull_meV_per_atom": 0, "magnetic_order": "none"}, "notes_on_the_results": {"notes": ["The highest energy at which Rb 4p holds most of the states is −7.84 eV, and the next band begins 3.15 eV above that."]}, "run_times": {"this_property": ["Our DFT code, r²SCAN single point with density of states (22 atoms, 4×4×4 k-mesh, 8×8×8 k-mesh for the density of states): 63 s on 16 vCPUs (AMD EPYC)."]}}